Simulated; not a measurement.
{"material": "amorphous SiO₂/largely crystalline HfO₂ with an oxide layer of 50% Ho and 50% Tl", "family": "dipole layers between amorphous silica and largely crystalline hafnia", "design": {"dopant": "Ho", "codopant": "Tl", "share": 50}, "added_cations_1e14_per_cm2": {"Ho": 3.63, "Tl": 3.63}, "method": "Learned potentials made this structure. NEP89 quenched the two films, and PET-MAD relaxed them, and then, with every mass set to 25 u, melted the middle of the stack at 5000 K, held it at 3200 K for 4.5 ps, cooled it to 1400 K in 9 ps and then to 100 K, and relaxed it. r²SCAN in our DFT code at 500 eV (PAW, Γ point, dipole correction) then relaxed it for up to 12 steps, towards 0.12 eV/Å. Atoms tagged 0 stayed where the potentials put them, and those tagged 2 moved as one body. The undoped stacks' and crystalline oxides' values were calculated beforehand in our DFT code, with the same PAW files. A threshold shift is the vacuum step of a blank, which is the same stack with a layer of HfO₂, less this stack's. The learned potential is poor for open 4f shells, so it melted Y in place of Ho, and only the DFT relaxation tells the two apart. There Ho is trivalent, with its 4f electrons held in the core, so their levels are left out of the gap.", "check_against_measurements": "This method missed its check: for six elements, differences between mean shifts were 0.32 V off, where 0.25 was allowed and predicting no change gives 0.44. That supports a large change's direction, and not its size. The other quantities are unchecked. No measured shift was compared for Ho. No measured shift was compared for Tl.", "limits": "There is no silicon channel, gate metal or fixed charge, and the layer was put at the interface by hand. The potentials have no explicit long-range electrostatics. PET-MAD's energies favour large dipoles more than r²SCAN's do, so it probably exaggerates differences between layers. The slab's free faces can set its gap. The melt's height is fixed by an assumed volume for each oxide, which the added thickness mostly repeats.", "note": "This is one small glass. Its step scatters from glass to glass by 0.6 to 1.2 V, depending on the layer, so only the mean of many is a prediction. A state's shares are as our DFT code divides it among the atoms, and another division would give other shares.", "caution": "Some of these results are doubtful; see the notes after them.", "zero_of_the_shifts": "The blank only adds HfO₂ to HfO₂, which should shift nothing, yet its vacuum step lies 0.26 ± 0.05 V from that of the stack with no layer, for an unknown cause. So the zero of these shifts is unsure by about that much, and those from the blank were mostly more negative than the measured ones.", "threshold_shift_of_all_cells_V": {"mean": -0.807, "standard_error": 0.076, "cells": 126, "mean_from_the_stack_with_no_layer": -0.536}, "r2SCAN": {"vacuum_step_hafnia_less_silica_eV": -0.696, "slab_gap_eV": 3.834, "highest_filled_state_shares": {"O": 0.72, "Si": 0.02, "Hf": 0.01, "Tl": 0.23, "Ho": 0.02}, "lowest_empty_state_shares": {"O": 0.46, "Si": 0.06, "Hf": 0.12, "Tl": 0.27, "Ho": 0.08}, "threshold_shift_V": -0.726, "largest_force_left_eV_per_angstrom": 0.112, "dopants": {"Ho": {"effective_coordination_number": 4.74, "oxygen_bond_angstrom": 2.198, "share_of_its_oxygens_on_Si": 0.37, "share_of_its_oxygens_on_Hf": 0.58}, "Tl": {"effective_coordination_number": 4.68, "oxygen_bond_angstrom": 2.834, "share_of_its_oxygens_on_Si": 0.74, "share_of_its_oxygens_on_Hf": 0.37}}, "Si_O_Si_bridges": 42, "oxygens_on_one_Si": 12, "O_O_bonds": 0}, "structure_from_the_learned_potentials": {"cell_angstrom": [10.5, 10.5, 29.0], "elements": "O O Si O O O O O O Si Si O Si Si Si O O O Si O O O Si O O O Si Si O O Si O O O Si O Si O O Si O O O O O Si O Si O Si Si O O Si Si Si O O O O O Si O O O O Si Si O O O O Hf Hf O Hf O O Hf O Hf O O Hf Hf O Hf O Hf O O O O O O Hf O O O O O Hf O Hf O O Hf Hf O O Hf O O O O O O O O O Hf O O O O Hf O O Hf Hf Hf O O Hf O Hf Hf O O O O O Hf O Tl O Ho O Tl Ho Ho Tl O O O O O Tl O Ho", "tags": "1000010001111101010001000001111010010001110111011001110010010001001010101112121211112221212222111111221111212121222121221211221211112222222211221111111111111111", "positions_angstrom": [[3.514, 8.126, 10.76], [2.27, 1.735, 8.279], [4.449, 5.534, 6.081], [8.019, 7.15, 5.089], [8.524, 3.012, 6.313], [10.111, 5.232, 10.304], [5.318, 6.712, 5.341], [0.569, 9.319, 8.529], [6.514, 10.289, 7.579], [2.437, 2.362, 9.778], [2.201, 7.114, 14.601], [5.684, 8.629, 9.515], [2.07, 1.196, 12.472], [4.684, 10.477, 12.342], [6.81, 8.898, 8.397], [0.756, 0.951, 13.332], [5.598, 1.404, 5.716], [8.3, 9.024, 9.093], [6.651, 0.181, 5.981], [6.735, 7.722, 7.287], [9.37, 0.597, 7.733], [5.37, 4.812, 9.971], [8.494, 4.187, 7.426], [1.124, 5.967, 8.204], [9.398, 8.479, 6.78], [2.342, 7.92, 7.058], [1.857, 1.486, 6.691], [9.297, 3.803, 10.149], [5.26, 1.488, 12.605], [3.088, 3.233, 20.42], [7.856, 3.445, 16.566], [7.057, 4.287, 8.126], [2.936, 2.617, 12.824], [2.818, 5.676, 5.987], [5.484, 4.293, 8.471], [3.934, 2.646, 10.441], [4.62, 2.615, 6.214], [8.17, 0.663, 5.544], [8.886, 5.684, 7.01], [4.133, 9.268, 9.85], [1.807, 1.314, 10.857], [4.615, 0.029, 10.699], [1.88, 10.378, 6.459], [5.423, 3.98, 12.3], [1.763, 3.826, 9.672], [1.127, 5.31, 9.694], [4.791, 5.529, 7.677], [4.386, 2.755, 12.018], [8.642, 9.266, 12.594], [1.972, 9.331, 7.693], [1.638, 6.504, 6.738], [7.753, 4.085, 10.721], [0.639, 7.434, 14.592], [2.267, 7.492, 11.627], [9.27, 1.555, 6.409], [6.573, 7.714, 5.667], [1.067, 8.49, 11.824], [0.367, 1.914, 6.132], [4.869, 4.063, 5.482], [2.85, 6.957, 13.071], [4.868, 2.918, 7.815], [9.285, 6.987, 6.127], [3.149, 9.836, 8.685], [8.722, 10.233, 18.206], [9.59, 3.572, 8.454], [6.321, 9.27, 5.194], [6.387, 4.825, 11.236], [9.541, 9.507, 8.036], [5.601, 9.263, 12.788], [3.066, 2.214, 5.894], [1.964, 6.161, 10.749], [0.346, 6.641, 5.736], [4.969, 3.499, 19.993], [8.348, 1.98, 19.667], [6.117, 8.649, 19.443], [3.14, 0.764, 22.374], [4.766, 4.893, 18.613], [8.39, 9.855, 21.895], [4.833, 10.358, 19.513], [6.638, 7.45, 23.908], [8.373, 0.656, 16.299], [7.015, 3.368, 20.063], [1.729, 5.001, 18.445], [8.073, 9.14, 19.77], [10.139, 6.011, 22.385], [3.136, 4.637, 23.859], [8.393, 3.346, 23.481], [6.524, 6.122, 20.264], [4.891, 8.598, 23.479], [4.348, 10.234, 17.528], [1.391, 7.127, 22.093], [4.888, 1.882, 22.088], [4.89, 7.129, 22.09], [3.137, 9.887, 23.842], [3.116, 0.518, 20.319], [4.848, 6.928, 19.418], [2.994, 8.387, 15.277], [8.472, 4.712, 17.292], [8.675, 7.632, 18.513], [0.216, 8.754, 19.607], [10.138, 7.449, 23.908], [3.14, 6.01, 22.385], [9.699, 3.419, 19.733], [1.264, 3.65, 19.848], [9.618, 9.624, 15.767], [9.947, 0.716, 20.333], [6.639, 6.014, 22.382], [1.277, 0.115, 19.596], [10.143, 2.197, 23.902], [6.871, 0.453, 20.22], [8.39, 8.601, 23.48], [3.3, 8.574, 19.359], [8.395, 4.606, 21.902], [1.394, 1.881, 22.083], [1.385, 9.853, 21.895], [3.424, 3.18, 16.574], [6.642, 9.893, 23.851], [3.153, 6.223, 20.33], [4.895, 9.854, 21.896], [10.144, 4.639, 23.859], [1.425, 7.043, 19.594], [3.14, 2.194, 23.908], [6.607, 0.416, 15.773], [2.681, 5.766, 15.378], [4.885, 4.603, 21.902], [4.889, 3.346, 23.483], [10.386, 5.976, 20.253], [6.64, 4.64, 23.853], [3.261, 5.024, 17.145], [3.056, 8.748, 17.221], [10.16, 8.648, 17.484], [8.792, 2.533, 15.527], [8.388, 7.13, 22.091], [10.142, 0.762, 22.375], [6.64, 2.2, 23.904], [1.39, 8.597, 23.48], [6.64, 0.764, 22.376], [3.142, 7.447, 23.911], [10.139, 9.891, 23.85], [8.391, 1.881, 22.088], [1.26, 1.952, 18.81], [1.35, 9.988, 17.623], [1.392, 3.346, 23.481], [1.39, 4.602, 21.9], [1.235, 1.976, 16.285], [6.709, 6.26, 11.862], [5.171, 1.846, 16.703], [3.134, 10.491, 12.845], [5.374, 6.639, 14.375], [8.406, 5.291, 19.375], [7.137, 8.357, 11.601], [8.23, 1.491, 12.656], [1.296, 7.424, 17.606], [9.853, 2.681, 11.111], [7.787, 2.141, 17.716], [5.057, 1.811, 18.891], [6.344, 3.568, 16.056], [0.277, 3.87, 13.184], [4.194, 7.008, 17.471], [0.016, 9.264, 13.54]]}, "structure_after_r2SCAN": {"cell_angstrom": [10.5, 10.5, 29.0], "elements": "O O Si O O O O O O Si Si O Si Si Si O O O Si O O O Si O O O Si Si O O Si O O O Si O Si O O Si O O O O O Si O Si O Si Si O O Si Si Si O O O O O Si O O O O Si Si O O O O Hf Hf O Hf O O Hf O Hf O O Hf Hf O Hf O Hf O O O O O O Hf O O O O O Hf O Hf O O Hf Hf O O Hf O O O O O O O O O Hf O O O O Hf O O Hf Hf Hf O O Hf O Hf Hf O O O O O Hf O Tl O Ho O Tl Ho Ho Tl O O O O O Tl O Ho", "tags": "1000010001111101010001000001111010010001110111011001110010010001001010101112121211112221212222111111221111212121222121221211221211112222222211221111111111111111", "positions_angstrom": [[3.573, 8.058, 10.665], [2.27, 1.735, 8.279], [4.449, 5.534, 6.081], [8.019, 7.15, 5.089], [8.524, 3.012, 6.313], [10.094, 5.262, 10.274], [5.318, 6.712, 5.341], [0.569, 9.319, 8.529], [6.514, 10.289, 7.579], [2.424, 2.364, 9.775], [2.392, 7.175, 14.513], [5.708, 8.656, 9.525], [2.052, 1.195, 12.447], [4.684, 10.499, 12.327], [6.81, 8.898, 8.397], [0.723, 0.893, 13.263], [5.598, 1.404, 5.716], [8.302, 9.024, 9.083], [6.651, 0.181, 5.981], [6.735, 7.722, 7.287], [9.37, 0.597, 7.733], [5.38, 4.822, 9.964], [8.494, 4.187, 7.426], [1.124, 5.967, 8.204], [9.398, 8.479, 6.78], [2.342, 7.92, 7.058], [1.857, 1.486, 6.691], [9.304, 3.818, 10.151], [5.25, 1.512, 12.589], [3.506, 3.374, 20.24], [8.264, 3.592, 16.41], [7.057, 4.287, 8.126], [2.904, 2.624, 12.801], [2.818, 5.676, 5.987], [5.484, 4.293, 8.471], [3.92, 2.667, 10.43], [4.62, 2.615, 6.214], [8.17, 0.663, 5.544], [8.886, 5.684, 7.01], [4.145, 9.269, 9.832], [1.807, 1.296, 10.831], [4.585, 0.035, 10.689], [1.88, 10.378, 6.459], [5.406, 3.997, 12.289], [1.729, 3.812, 9.645], [1.12, 5.301, 9.688], [4.791, 5.529, 7.677], [4.362, 2.773, 12.011], [8.706, 9.134, 12.543], [1.972, 9.331, 7.693], [1.638, 6.504, 6.738], [7.75, 4.06, 10.715], [0.815, 7.413, 14.52], [2.345, 7.459, 11.564], [9.27, 1.555, 6.409], [6.573, 7.714, 5.667], [1.174, 8.493, 11.74], [0.367, 1.914, 6.132], [4.869, 4.063, 5.482], [2.996, 6.977, 12.981], [4.868, 2.918, 7.815], [9.285, 6.987, 6.127], [3.149, 9.836, 8.685], [9.113, 10.354, 18.037], [9.59, 3.572, 8.454], [6.321, 9.27, 5.194], [6.392, 4.817, 11.231], [9.541, 9.507, 8.036], [5.624, 9.298, 12.762], [3.066, 2.214, 5.894], [1.984, 6.111, 10.748], [0.346, 6.641, 5.736], [5.384, 3.66, 19.815], [8.768, 2.147, 19.51], [6.492, 8.822, 19.236], [3.543, 0.932, 22.185], [5.174, 5.057, 18.436], [8.792, 10.024, 21.706], [5.23, 10.534, 19.314], [7.041, 7.619, 23.719], [8.787, 0.804, 16.134], [7.425, 3.537, 19.875], [2.117, 5.117, 18.282], [8.455, 9.293, 19.601], [10.542, 6.18, 22.196], [3.538, 4.806, 23.67], [8.796, 3.515, 23.292], [6.922, 6.29, 20.076], [5.294, 8.767, 23.29], [4.71, 10.394, 17.33], [1.794, 7.296, 21.904], [5.291, 2.05, 21.899], [5.293, 7.298, 21.901], [3.54, 10.056, 23.653], [3.519, 0.67, 20.123], [5.248, 7.087, 19.225], [3.166, 8.48, 15.132], [8.867, 4.864, 17.14], [9.044, 7.754, 18.384], [0.594, 8.9, 19.448], [10.541, 7.618, 23.719], [3.543, 6.179, 22.196], [10.108, 3.581, 19.589], [1.673, 3.787, 19.696], [9.929, 9.701, 15.617], [10.348, 0.867, 20.147], [7.042, 6.182, 22.193], [1.674, 0.25, 19.416], [10.546, 2.365, 23.712], [7.273, 0.618, 20.039], [8.793, 8.77, 23.291], [3.658, 8.726, 19.167], [8.798, 4.774, 21.713], [1.797, 2.05, 21.894], [1.788, 10.021, 21.706], [3.815, 3.303, 16.415], [7.045, 10.062, 23.662], [3.559, 6.38, 20.144], [5.298, 10.022, 21.707], [10.547, 4.808, 23.67], [1.816, 7.206, 19.443], [3.543, 2.362, 23.719], [7.025, 0.589, 15.624], [2.948, 5.855, 15.284], [5.288, 4.772, 21.713], [5.292, 3.515, 23.294], [10.776, 6.137, 20.079], [7.043, 4.808, 23.664], [3.639, 5.139, 17.014], [3.408, 8.899, 17.049], [10.508, 8.749, 17.324], [9.185, 2.706, 15.33], [8.791, 7.298, 21.902], [10.544, 0.93, 22.186], [7.042, 2.368, 23.715], [1.793, 8.765, 23.29], [7.042, 0.933, 22.187], [3.545, 7.616, 23.722], [10.542, 10.06, 23.661], [8.794, 2.049, 21.899], [1.655, 2.095, 18.641], [1.704, 10.125, 17.446], [1.795, 3.514, 23.292], [1.793, 4.77, 21.711], [1.642, 2.118, 16.166], [6.75, 6.249, 11.845], [5.539, 1.974, 16.522], [3.139, 10.515, 12.841], [5.582, 6.636, 14.391], [8.808, 5.438, 19.225], [7.127, 8.34, 11.601], [8.398, 1.436, 12.568], [1.661, 7.56, 17.461], [9.9, 2.726, 11.117], [8.276, 2.296, 17.549], [5.482, 1.974, 18.69], [6.736, 3.687, 15.934], [0.28, 4.057, 13.296], [4.558, 7.161, 17.277], [0.088, 9.2, 13.442]]}, "notes_on_the_results": {"known_limit": "Where our DFT code holds a lanthanide's 4f shell in the core, it uses pslibrary's PAW files with an added f projector. That projector was set by agreement with VASP, so a repeat in VASP isn't wholly independent. "}, "run_times": ["melt and quench of 2 cells with the learned potential PET-MAD, 64 runs (160 atoms): 2,707 to 10,926 s each on 4 vCPUs (AMD EPYC, Intel Xeon).", "r²SCAN relaxation in our DFT code, 126 runs (160 atoms): 123 to 1,698 s each on 16 vCPUs (AMD EPYC, Intel Xeon).", "HSE06 single point in our DFT code, 4 runs (160 atoms): 469 to 783 s each on 16 vCPUs (AMD EPYC, Intel Xeon)."]}